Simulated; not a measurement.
{"formula": "Au5Bi4", "space_group": "I4/mmm", "property": "plasma frequency and Fermi velocity", "method": {"name": "r²SCAN", "program": "The DFT code and BoltzTraP2 26.3.1", "known_error": "In our tests on 28 metals, its plasma frequencies missed the measured ones by 13% in the median and were mostly too high, most of all in the magnets Fe and FeSn, at 1.7 and 2.6 times the measured."}, "notes": ["BoltzTraP2 interpolated the bands from 282 irreducible k-points. The sums over the Fermi surface are at 300 K, without spin–orbit coupling. The plasma frequency is Drude's, unscreened. All electrons are taken to have one mean free path λ, which isn't calculated. Correlations that make electrons heavier are left out."], "structure": {"cell": {"a": 9.798, "c": 4.423}, "sites": [["Au", "2a", 0, 0, 0], ["Au", "8h", 0.331, 0.331, 0], ["Bi", "8i", 0.2921, 0, 0]], "relaxed_in": "r²SCAN", "starting_structure": "a calculated one from the Alexandria database"}, "values": {"plasma_frequency_eV": 5.12, "rms_fermi_velocity_1e5_m_per_s": 8.86, "resistivity_times_mean_free_path_1e-16_ohm_m2": 17.2, "lowest_plasma_frequency_eV": 4.58, "highest_plasma_frequency_eV": 6.06, "resistivity_times_mean_free_path_along_best_axis_1e-16_ohm_m2": 12.8, "resistivity_times_mean_free_path_along_worst_axis_1e-16_ohm_m2": 20.8}, "ground_state": {"method": "r²SCAN", "program": "dft", "energy_above_hull_meV_per_atom": 108, "magnetic_order": "none"}, "notes_on_the_results": {"notes": ["The plasma frequency is 4.58 eV in the ab plane and 6.06 along c, with a root mean square of 5.12. On their own k-mesh, these sums have 0.30 states per eV and atom at the Fermi level.", "The resistivity times λ is 20.8 × 10⁻¹⁶ Ω m² in the ab plane and 12.8 along c, with a harmonic mean of 17.2.", "The remaining notes are on the crystal's structure and ground state.", "Spin–orbit coupling takes the ground state's density of states at the Fermi level from 0.32 to 0.39 per eV per atom."]}, "run_times": {"this_property": ["r²SCAN single point with band energies (9 atoms, 192 k-points, bands at 48 k-points): 28 s on 4 vCPUs (Intel Xeon).", "r²SCAN single point with band energies, 4 runs (9 atoms, 192 k-points): from 10 s (bands at 282 k-points) to 42 s (bands at 320 k-points) on 16 vCPUs, summing to 99 s.", "BoltzTraP2, band interpolation and Boltzmann transport, 3 runs (9 atoms, 7 bands): from 9 s (48 irreducible k-points) to 11 s (282 irreducible k-points) on 4 vCPUs (AMD EPYC), summing to 30 s.", "Together these used 30 vCPU-minutes."]}}